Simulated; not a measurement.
{"formula": "Ba2InGaS5", "space_group": "Cmc2_1", "property": "lattice thermal conductivity", "of": {"temperature_K": 600}, "method": {"name": "the phonons' Boltzmann equation with three-phonon, four-phonon and isotope scattering, and wave-like tunnelling between branches, on forces from r²SCAN+rVV10", "program": "The DFT code, phono3py 4.13 and FourPhonon 1.3, with our own scripts for the force constants", "known_error": "In our tests near 300 K, some in PBEsol, crystals that were too anharmonic for this method or had imaginary modes came out at 0.3 to 4 times the measured value."}, "notes": ["The crystal is taken as perfectly ordered, and any mixing of its elements on one kind of site, as in a solid solution, would usually lower the conductivity, and greatly if their masses differ widely.", "An element's sites are numbered in the order in which the structure lists them.", "Wavevectors q are in the reciprocal axes of the conventional cell. After ≡ comes the shortest equivalent one.", "The remaining notes are on the crystal's structure and ground state.", "The gap in r²SCAN+rVV10 is typically 20 to 30% too narrow, by our tests."], "caution": "Some of these results are doubtful; see the notes after them.", "structure": {"cell": {"a": 3.963, "b": 18.193, "c": 12.611}, "sites": [["Ba", "4a", 0, 0.1166, 0], ["Ba", "4a", 0, 0.1289, 0.3721], ["In", "4a", 0, 0.215, 0.659], ["Ga", "4a", 0, 0.4383, 0.2477], ["S", "4a", 0, 0.052, 0.6467], ["S", "4a", 0, 0.2899, 0.0249], ["S", "4a", 0, 0.3157, 0.3016], ["S", "4a", 0, 0.3512, 0.6839], ["S", "4a", 0, 0.4989, 0.4009]], "relaxed_in": "r²SCAN+rVV10", "starting_structure": "a calculated one from the Alexandria database"}, "values": {"conductivity_W_per_m_K": null}, "ground_state": {"method": "r²SCAN+rVV10", "program": "dft", "energy_above_hull_meV_per_atom": 29, "magnetic_order": "none"}, "notes_on_the_results": {"notes": ["The conductivity isn't settled, since at 600 K the calculated widths of its phonons are on average 14.4% of their frequencies, and we trust this perturbation theory only up to 8%. Without four-phonon scattering, whose calculated rates are unsure once they are so high, the mean width would be 7.5%. The fitted force constants give no imaginary phonon.", "The solution itself came to 0.55 W/(m K), as a mean over directions. That and the figures below may be far off, and count as no values. In our tests, crystals that were too anharmonic mostly came out at 0.4 to 0.9 times their measured conductivities, but CuI at 4 times. The force constants were fitted to the forces in 78 randomly displaced supercells, with Born charges found by perturbation theory with r²SCAN.", "By direction, the solution came to 0.74 W/(m K) along a, 0.42 along b and 0.51 along c.", "The heat capacity is 1.61 MJ/(m³ K). In displacements as large as classical thermal motion's, the cubic forces are 28% of the harmonic ones. The strongest bonds set that figure, which says little of a loosely held atom. Over all the modes, most of which carry little heat, the phonons' widths are on average 14.4% of their frequencies, and would be 7.5% without four-phonon scattering. Four-phonon collisions make 28% of the scattering of those that carry the heat.", "Half of the heat is carried by phonons below 34 cm⁻¹, and nine tenths below 187, in a spectrum that reaches 392 and whose widest gap runs from 333 to 363. Half is carried by free paths of over 5.5 nm, in modes that hold 0.58% of the heat capacity. Half is carried by phonons that are faster than 2.1 km/s, and half by those that live longer than 2.6 ps. These medians follow whichever modes still carry the heat, so more scattering can raise them.", "By frequency, in steps of 25 cm⁻¹ from zero, the shares of the heat are 38, 27, 8, 7, 6, 4, 1, 2, 3 and 1%, with 5% above 250. By branch, counted from the lowest at each wavevector, the first 6 carry 13, 31, 15, 5, 3 and 1%, and the other 48 together 32%.", "These are the 8 modes with the largest shares of the heat on this mesh of 390 wavevectors, each with its number of equivalent wavevectors, its frequency, speed and lifetime, and their joint share: branch 2 at q = (0, 1/3, 0), ×2, 15 cm⁻¹, 2.5 km/s, 34 ps, 6.3%; branch 3 at q = (0, 0, 1/5), ×2, 20 cm⁻¹, 3.7 km/s, 18 ps, 6.1%; branch 2 at q = (0, 1/3, 1/5), ×4, 21 cm⁻¹, 2.5 km/s, 10 ps, 3.2%; branch 2 at q = (1/13, 0, 1/5), ×4, 20 cm⁻¹, 2.3 km/s, 11 ps, 3.1%; branch 2 at q = (1/13, 1/3, 1/5), ×8, 23 cm⁻¹, 2.0 km/s, 7.4 ps, 2.9%; branch 2 at q = (0, 0, 1/5), ×2, 15 cm⁻¹, 2.8 km/s, 12 ps, 2.2%; branch 1 at q = (1/13, 0, 0), ×2, 16 cm⁻¹, 2.5 km/s, 10 ps, 2.1%; branch 3 at q = (0, 1/3, 1/5), ×4, 31 cm⁻¹, 3.4 km/s, 3.7 ps, 2.1%. The modes nearest Γ also stand for the longer waves that the mesh misses, so their shares, and those of the lowest frequencies, depend on the mesh. The four-phonon rates are sampled at random, so the lifetime and share of a mode that is scattered mostly that way can be far off.", "It would be 33% higher without four-phonon scattering, the same with one isotope of each element, and the same by relaxation times. Tunnelling between modes gives 48% of it, or 0.26 W/(m K), which is left out of the shares of the heat above. Our own correction for the longest sound waves, which phono3py's mesh samples poorly, gives 8% of the conductivity. In grains of 100 nm, whose walls scatter every phonon, it is 0.51 W/(m K), or 93% as much. That includes 0.26 W/(m K) of tunnelling, which was calculated again with the walls' scattering added to the modes' widths. Of the heat in those grains, tunnelling aside, half is carried below 40 cm⁻¹ and nine tenths below 200, and the lowest three branches carry 52%. With tunnelling, the conductivity within such a grain is 0.71 W/(m K) along a, 0.37 along b and 0.46 along c. Tunnelling isn't calculated again for the mean values without four-phonon scattering and with one isotope of each element, but is held at 0.26 W/(m K).", "By the fitted force constants, the lowest optical mode at Γ is 42 cm⁻¹, with 33% of its kinetic energy on Ba (20% on Ba1 and 13% on Ba2), 28% on In, 27% on S and 13% on Ga; and the lowest mode of the waves that double the cell, at the zone-boundary point q = (1, 0, 0) ≡ (0, 1, 0), is 27 cm⁻¹, moving the atoms mostly along c, with 59% of its kinetic energy on Ba (35% on Ba2 and 24% on Ba1), 23% on In and 17% on S. Under 40 cm⁻¹ the fit can be off by tens of cm⁻¹, and can hide a weak instability. A mode can be low because its atoms are heavy, so these shares needn't show which atom is held most loosely.", "At 600 K its phonons are strongly damped. Heat then also shifts their frequencies, which is left out, and can change the value by a third or more.", "A separate calculation of its harmonic spectrum, by frozen waves, found no imaginary mode at its own wavevectors."]}, "run_times": {"this_property": ["Drawing of randomly displaced supercells: 1 s on 4 vCPUs (AMD EPYC).", "r²SCAN+rVV10 single point, 82 runs: from 10 s (54 atoms, 2×2×2 k-mesh) to 54 s (90 atoms, 4 k-points) on 16 vCPUs, summing to 24 min.", "r²SCAN DFPT permittivity and Born charges with their ground state (18 atoms, 40 k-points, further k-points of its own for the field's response): 46 s on 16 vCPUs (AMD EPYC).", "phono3py and FourPhonon, phonon Boltzmann transport with three-phonon scattering and randomly sampled four-phonon processes, after a fit of force constants to given forces (18 atoms, 390 three-phonon q-points): 4.7 min on 16 vCPUs (AMD EPYC).", "Together these used 8.0 vCPU-hours."]}}